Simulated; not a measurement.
{"material": "amorphous Al₄₆Si₃₈Hf₁₆ oxide", "nominal_atomic_percent": {"Al": 16.61, "Hf": 5.78, "O": 63.9, "Si": 13.72}, "how_its_cells_were_made": "The learned potential PET-MAD-S 1.6 cooled 6 melts of about 99 atoms (starting temperature 3800 to 4300 K) at 83 to 94 K/ps, with its pressure corrected to DFT's, to 45% of their starting temperature, and then to 300 K in a few ps. VASP, in r²SCAN+rVV10 without spin, then relaxed each glass's atoms and volume at 0 K. Springs kept the hot anions from pairing. So fast a quench leaves more disorder than a real glass has, and the composition may really crystallise or unmix.", "cell": "Number 2 of 6. One cell's values scatter about the glass's.", "atoms_in_the_cell": {"Al": 16, "Hf": 6, "O": 62, "Si": 13}, "structure": {"method": "A learned potential's quench, last relaxed in r²SCAN+rVV10 by our DFT code.", "cubic_cell_side_angstrom": 10.657, "positions_angstrom": {"Al": [[2.57, 2.95, 0.78], [3.76, 1.01, 8.72], [0.03, 7.1, 10.12], [9.15, 0.89, 3.7], [4.71, 1.56, 0.75], [5.43, 7.9, 5.02], [1.08, 0.59, 1.83], [0.05, 7.5, 4.95], [7.61, 6.14, 4.1], [7.9, 2.81, 1.57], [9.68, 1.97, 9.21], [5.31, 9.43, 0.22], [9.51, 8.36, 8.0], [4.02, 2.81, 3.67], [1.61, 6.24, 2.26], [3.78, 9.51, 2.54]], "Hf": [[0.12, 8.72, 2.07], [6.68, 2.68, 9.76], [10.45, 3.95, 0.64], [10.55, 5.1, 7.68], [10.1, 4.35, 3.98], [2.98, 10.53, 5.39]], "O": [[0.56, 3.84, 5.85], [1.76, 8.77, 5.56], [7.33, 2.32, 5.85], [4.03, 10.31, 7.13], [5.53, 3.9, 8.83], [9.48, 6.14, 4.68], [7.77, 1.92, 3.22], [4.9, 8.98, 9.27], [9.47, 8.31, 0.55], [5.65, 3.24, 3.92], [3.03, 4.6, 8.34], [1.48, 1.1, 5.91], [1.09, 2.22, 1.31], [7.84, 6.23, 2.37], [0.96, 6.55, 6.32], [0.37, 8.67, 9.0], [7.4, 6.93, 10.46], [8.78, 4.3, 7.05], [8.04, 2.12, 8.39], [4.38, 9.11, 4.17], [5.44, 1.06, 9.62], [3.35, 4.29, 4.32], [3.66, 6.37, 10.27], [3.08, 7.85, 7.69], [5.49, 8.21, 6.71], [2.42, 10.54, 9.04], [8.23, 8.99, 8.95], [9.6, 6.66, 8.39], [9.65, 8.58, 3.81], [8.93, 2.28, 0.15], [1.97, 4.47, 0.19], [6.98, 9.41, 0.61], [9.48, 8.49, 6.22], [10.54, 3.55, 9.11], [7.94, 4.33, 4.35], [6.33, 2.17, 1.04], [3.87, 2.28, 7.49], [3.37, 2.04, 10.24], [3.3, 6.1, 2.29], [3.49, 6.7, 5.4], [3.81, 2.67, 1.93], [10.52, 0.53, 9.09], [7.47, 4.29, 0.46], [4.51, 10.6, 1.34], [9.93, 5.69, 0.23], [10.17, 0.13, 2.51], [7.27, 7.97, 4.67], [9.82, 1.88, 6.86], [8.32, 10.54, 4.85], [0.98, 10.05, 0.53], [4.84, 4.6, 6.45], [5.58, 5.78, 1.24], [1.15, 7.34, 0.92], [4.42, 8.23, 1.35], [1.21, 6.12, 9.08], [2.08, 10.06, 2.79], [10.22, 2.17, 4.35], [0.76, 4.75, 2.56], [5.68, 6.13, 4.49], [9.28, 3.64, 2.27], [1.0, 7.36, 3.44], [3.7, 1.23, 4.26]], "Si": [[7.1, 2.94, 4.36], [0.36, 2.21, 5.81], [7.18, 5.83, 0.96], [0.97, 10.13, 9.54], [8.54, 8.98, 4.93], [4.44, 8.81, 7.77], [2.54, 5.43, 9.63], [7.99, 8.46, 10.45], [2.35, 7.44, 6.32], [4.24, 6.6, 1.12], [4.33, 5.3, 5.08], [4.32, 3.79, 7.74], [8.43, 2.75, 6.94]]}}, "density": {"method": "The volume that VASP's r²SCAN+rVV10 gave after the learned potential's quench.", "known_error": "It was 4% from the measured density (root mean square) in 45 oxide glasses and dense films.", "g_per_cm3": 3.92}, "thermal_conductivity": {"method": "Calculated by the harmonic theory of Allen and Feldman, in r²SCAN+rVV10 without spin, by our plane-wave PAW DFT code. That relaxed the cell's atoms again at its volume, to 0.003 eV/Å, and found its force constants by perturbation theory, at 500 eV and Γ. They were interpolated to 4×4×4 wavevectors, with the long-ranged forces of the Born charges. A mode's diffusivity sums its couplings to the others by the heat flux, and we gave that sum's delta function a Gaussian's standard deviation of 1.5 meV, which is four spacings of the lower half of the modes. The modes have Bose–Einstein statistics, and the structure is frozen at every temperature. Anharmonicity, the long free paths of sound waves, any electrons' heat and a film's interfaces are left out.", "known_error": "It usually reads low, and it failed its check on films. For about 55 bulk oxide glasses at room temperature, it gave a median 0.8 of the measured value, and 0.65 to 1.1 for eight in ten. About a quarter of those were measured as diffusivities, which we multiplied by our own heat capacities. For 19 oxide and nitride films the median was 0.8 too, but that range was 0.5 to 1.6, and it predicted the changes between one laboratory's films no better than assuming none. In–Zn and In–Ga–Zn oxides read 0.45 to 0.75, and no oxide of Hf or Zr could be checked. Other temperatures are nearly unchecked, and the cold values can be much lower still, as Si₃N₄'s was at 100 K.", "at_300_k_w_per_m_k": 0.876, "along_x_y_and_z_at_300_k_w_per_m_k": [0.843, 0.856, 0.93], "by_temperature_w_per_m_k": {"100 K": 0.392, "150 K": 0.57, "200 K": 0.704, "250 K": 0.802, "300 K": 0.876, "400 K": 0.975, "500 K": 1.04, "600 K": 1.07}}, "dielectric_response": {"method": "Perturbation theory in r²SCAN+rVV10 by our DFT code, on a shifted 2×2×2 mesh, with the ions' part from the harmonic modes at Γ. One soft mode can dominate that part in a cell.", "known_error": "These weren't themselves checked against measurements. In 356 oxide cells both constants were a median 2% above those of a method in VASP, whose static constant erred by about 25% against measured oxides. That one was 1.6 to 1.8 times too high for five of nine films with much La or Zr, and only 0.4 to 0.6 of the four highest measured constants, those of Nb₂O₅, SrTa₂O₆, LaLuO₃ and a bismuth borate.", "electronic_dielectric_constant": 2.77, "static_dielectric_constant": 9.28, "mean_born_charges_e": {"Al": 2.78, "Hf": 4.34, "O": -1.83, "Si": 3.29}}, "run_times": ["r²SCAN+rVV10 relaxation, perturbation theory with a field and Allen–Feldman sums in our DFT code (97 atoms): 407 s on 16 vCPUs (AMD EPYC)."]}